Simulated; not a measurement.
{"formula": "Ba2Zn7In", "space_group": "P-4m2", "property": "Bader charges", "method": {"name": "r²SCAN, with Bader's analysis of the density", "program": "our DFT code", "known_error": "In our tests on over 100 crystals, our DFT code's and VASP's mean charges of an element differed by 0.01 e in the median, and by about 0.3 e at most, in perchlorates, where our DFT code's match a calculation with all the electrons."}, "notes": ["Sites are numbered by element in the order of the structure's list, and are given only where an element's atoms differ by 0.05 e or more.", "A Bader charge is not an oxidation state: in a salt it's usually smaller, and in an alloy it also counts how the atoms share the space.", "Our own script averages the atoms' charges, and gives any maximum of the density on a bond between two like atoms of a non-metal or metalloid to those atoms.", "Electrons between the atoms, as in an electride, count as an atom's unless the density has a maximum there."], "values": {"mean_charges_e": {"Ba": 1.22, "Zn": -0.32, "In": -0.21}, "charges_of_unlike_sites_e": {"Zn1": -0.23, "Zn2": -0.23, "Zn3": -0.22, "Zn4": -0.4, "Zn5": -0.38}, "mean_basin_volumes_Å3": {"Ba": 27.0, "Zn": 21.1, "In": 26.1}}, "structure": {"cell": {"a": 4.524, "c": 11.132}, "sites": [["Ba", "2g", 0, 0.5, 0.2412], ["Zn", "1a", 0, 0, 0], ["Zn", "1b", 0.5, 0.5, 0], ["Zn", "1c", 0.5, 0.5, 0.5], ["Zn", "2g", 0, 0.5, 0.6378], ["Zn", "2g", 0, 0.5, 0.884], ["In", "1d", 0, 0, 0.5]], "relaxed_in": "r²SCAN", "starting_structure": "a calculated one from the Alexandria database"}, "ground_state": {"method": "r²SCAN", "program": "our DFT code", "energy_above_hull_meV_per_atom": 83, "magnetic_order": "none"}, "run_times": {"this_property": ["Our DFT code, r²SCAN single point with Bader charges (10 atoms, 384 k-points): 43 s on 4 vCPUs (AMD EPYC)."]}}